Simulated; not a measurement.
{"material": "Ti₃Pd₅ on GaN(10-10)", "family": "contacts to nitride semiconductors", "design": {"semiconductor": "GaN", "face": "(10-10)", "contact": "Ti3Pd5"}, "name": "Ti₃Pd₅ on GaN(10-10)", "semiconductor": "GaN", "semiconductor_face": "(10-10)", "contact": "Ti3Pd5", "contact_structure": "relaxed from COD 1522190", "contact_space_group": "P4/mmm", "spin": "none, so any magnetic order is left out", "terminating_element": null, "segregated_element": null, "method": "Periodic cells of alternating semiconductor and contact, each with two interfaces and its own orientation of the contact, which takes the strain. The learned potential PET-MAD chose each cell's endings and arrangement. Our DFT code then relaxed all but the semiconductor's middle in r²SCAN (PAW, 480 eV). A barrier joins r²SCAN's Fermi level to the bulk's HSE06 band edges through the electrostatic potential in that middle, with spin–orbit coupling in the valence edge. It and the interface energy are means of the cell's two interfaces. The interface energy is against the bulk semiconductor and the strained contact, whose strain energy is the learned potential's, at the chemical potentials given, which are in the middle of any range that is left free, and against the pure element for any added atoms. That with no reservoir has each cell at the potentials that favour it least, of those that the two crystals allow. A relaxation has settled once its forces are under 0.12 eV/Å and the next step promises under 0.03 eV, or once they are under 0.35 eV/Å and two steps have gained under 0.03 eV.", "check_against_measurements": {"summary": "This method failed its comparison with measurements on such contacts. Against published electron barriers of 13 contacts on GaN and AlN, it was 1.16 eV off (root mean square), though studies of n-type and p-type layers differ by more than that among themselves. Within one study, the difference between two contacts was 1.00 eV off, which is worse than the 0.42 eV of predicting none. AlGaN₂, BN, most compounds and interface energies are unchecked. That comparison came before the search was made to favour stoichiometric faces, and a rerun of most of its cases was still worse than predicting none. The calculated gaps of GaN and AlN are 3.15 and 5.61 eV, against a measured 3.43 (Liu et al., MRS Proceedings) and 6.02 (Physical Review B 82, 075208, 2010). So these values are this method's, and aren't known to be a real contact's.", "properties": {}}, "notes": ["every interface is clean and at 0 K; the search lets the outer 3 to 4 Å of each crystal mix, which for a reactive metal can take up most or all of the contact, as that may be only 11 Å thick", "the search is short and can miss the lowest arrangement, and the barriers have no image lowering or band bending", "the k-mesh is shifted to leave out the zone's centre, so states at a band's very edge aren't sampled; a negative barrier means that the Fermi level lies in the band, and its size is rough", "VASP supplied the band edges' small steps from the k-mesh to the true extrema, and the spin–orbit shift", "in choosing the cells, any more or less N than a stoichiometric face has was priced at whichever end of the semiconductor's range of chemical potentials favours it least"], "caution": "Some of these results are doubtful; see the notes after them.", "electron_barrier_eV": 0.65, "hole_barrier_eV": 2.51, "hse06_band_gap_eV": 3.15, "interface_energy_J_per_m2": 0.58, "interface_energy_with_no_reservoir_J_per_m2": 1.4, "values_are": "means over the cells", "cells_without_a_result": 0, "barrier_standard_error_eV": 0.27, "barrier_standard_error_is": "from the 0.27 eV by which such a contact's cells usually scatter", "chemical_potentials_against_the_elements_eV": {"Ga": -0.65, "N": -0.65, "Ti": -0.86, "Pd": -0.51}, "cells": [{"contact_face": "(001)", "contact_strains_percent": [5.7, -2.6], "area_angstrom2": 66.2, "formula": "Ga66N70Pd42Ti30", "electron_barrier_eV": 0.65, "hole_barrier_eV": 2.51, "interface_energy_J_per_m2": 0.58, "rough_electron_barriers_at_the_semiconductors_upper_and_lower_faces_from_the_field_in_its_middle_eV": [0.42, 0.88], "k_mesh": [4, 4, 1], "largest_force_eV_per_angstrom": 0.108, "relaxation_settled": true, "thickest_mixed_layer_angstrom": 1.8, "contact_atoms": 72, "contact_atoms_over_3.6_angstrom_from_the_semiconductors": 47, "structure_from_the_learned_potential": {"lattice_angstrom": [[6.377, 0.0, 0.0], [0.0, 10.388, 0.0], [0.053, 1.82, 40.942]], "species": ["Pd", "Pd", "Pd", "Pd", "Pd", "Pd", "Pd", "Pd", "Pd", "Pd", "Pd", "Pd", "Ti", "Ti", "Ti", "Ti", "Ti", "Ti", "N", "N", "Ga", "Ga", "N", "N", "N", "N", "Ga", "Ga", "N", "N", "Ga", "Ga", "Ga", "Ga", "N", "N", "Ga", "N", "N", "Ga", "N", "N", "Ga", "Ga", "N", "N", "Ga", "Ga", "Ga", "Ga", "N", "N", "N", "N", "N", "N", "Ga", "Ga", "Ga", "Ga", "Ga", "N", "Ga", "N", "Ga", "N", "Ga", "N", "Ga", "N", "Ga", "N", "Ga", "N", "Ga", "N", "Ga", "N", "Ga", "N", "Ga", "N", "Ga", "N", "Ga", "N", "Ga", "N", "Ga", "N", "Ga", "N", "Ga", "N", "Ga", "N", "Ga", "N", "Ga", "N", "Ga", "N", "Ga", "N", "Ga", "N", "Ga", "N", "Ga", "N", "Ga", "N", "Ga", "N", "Ga", "N", "Ga", "N", "Ga", "N", "Ga", "N", "Ga", "N", "Ga", "Ga", "Ga", "Ga", "N", "N", "N", "N", "N", "N", "Ga", "Ga", "Ga", "Ga", "N", "N", "Ga", "Ga", "N", "N", "Ga", "Ga", "N", "N", "N", "N", "N", "N", "Ti", "Ga", "Ti", "Ti", "Ti", "Ga", "Ti", "Ti", "Pd", "Pd", "Pd", "Pd", "Pd", "Pd", "Pd", "Pd", "Pd", "Pd", "Pd", "Pd", "Ti", "Ti", "Ti", "Ti", "Ti", "Ti", "Pd", "Pd", "Pd", "Pd", "Pd", "Pd", "Ti", "Ti", "Ti", "Ti", "Ti", "Ti", "Pd", "Pd", "Pd", "Pd", "Pd", "Pd", "Pd", "Pd", "Pd", "Pd", "Pd", "Pd", "Ti", "Ti", "Ti", "Ti", "Ti", "Ti"], "cartesian_positions_angstrom": [[3.046, 3.033, -16.855], [6.23, 3.043, -16.854], [3.162, 9.761, -16.618], [6.352, 9.731, -16.548], [6.346, 6.781, -16.539], [3.154, 6.796, -16.503], [1.561, 4.872, -15.198], [4.786, 4.882, -15.196], [4.776, 1.077, -15.059], [1.627, 1.072, -15.056], [4.624, 8.505, -14.47], [1.687, 8.51, -14.476], [0.069, 2.922, -14.423], [3.256, 2.994, -14.409], [3.187, 10.398, -13.106], [6.375, 10.32, -13.097], [3.179, 5.547, -12.999], [6.367, 5.451, -12.975], [0.007, 3.46, -12.596], [3.195, 3.489, -12.589], [4.917, 7.939, -12.067], [1.451, 7.939, -12.068], [1.589, 0.628, -11.987], [4.791, 0.626, -11.987], [1.584, 5.905, -11.932], [4.777, 5.906, -11.931], [4.788, 2.609, -11.851], [1.61, 2.611, -11.85], [4.778, 8.424, -10.165], [1.594, 8.424, -10.166], [1.594, 10.374, -10.114], [4.783, 10.374, -10.113], [1.593, 5.185, -10.075], [4.779, 5.184, -10.075], [4.784, 3.225, -10.042], [1.596, 3.226, -10.042], [3.186, 7.78, -9.233], [3.188, 0.624, -9.206], [-0.0, 0.624, -9.203], [6.375, 7.784, -9.216], [3.186, 5.823, -9.196], [6.374, 5.826, -9.196], [0.002, 2.576, -9.134], [3.19, 2.577, -9.133], [3.188, 8.416, -7.392], [6.376, 8.418, -7.384], [3.189, 10.37, -7.348], [0.0, 10.373, -7.345], [3.188, 5.19, -7.333], [6.376, 5.189, -7.333], [3.189, 3.234, -7.328], [0.0, 3.233, -7.328], [4.782, 0.632, -6.445], [1.595, 0.632, -6.445], [1.593, 5.831, -6.438], [4.782, 5.831, -6.439], [4.781, 7.787, -6.444], [1.596, 7.787, -6.444], [1.595, 2.588, -6.412], [4.783, 2.588, -6.412], [4.783, -0.005, -4.592], [4.782, 8.429, -4.612], [4.783, 5.195, -4.587], [4.782, 3.24, -4.594], [1.595, -0.005, -4.592], [1.594, 8.429, -4.612], [1.594, 5.194, -4.587], [1.594, 3.24, -4.594], [3.188, 7.792, -3.682], [3.188, 5.836, -3.682], [3.188, 2.599, -3.682], [3.188, 0.642, -3.682], [6.377, 7.792, -3.682], [6.377, 5.836, -3.682], [6.377, 2.599, -3.682], [6.377, 0.642, -3.682], [6.377, 0.002, -1.841], [6.377, 8.433, -1.841], [6.377, 5.196, -1.841], [6.377, 3.239, -1.841], [3.188, 0.002, -1.841], [3.188, 8.433, -1.841], [3.188, 5.196, -1.841], [3.188, 3.239, -1.841], [4.783, 7.792, -0.92], [4.783, 5.836, -0.92], [4.783, 2.599, -0.92], [4.783, 0.642, -0.92], [1.594, 7.792, -0.92], [1.594, 5.836, -0.92], [1.594, 2.599, -0.92], [1.594, 0.642, -0.92], [1.594, 0.002, 0.92], [1.594, 8.433, 0.92], [1.594, 5.196, 0.92], [1.594, 3.239, 0.92], [4.783, 0.002, 0.92], [4.783, 8.433, 0.92], [4.783, 5.196, 0.92], [4.783, 3.239, 0.92], [6.377, 7.792, 1.841], [6.377, 5.836, 1.841], [6.377, 2.599, 1.841], [6.377, 0.642, 1.841], [3.188, 7.792, 1.841], [3.188, 5.836, 1.841], [3.188, 2.599, 1.841], [3.188, 0.642, 1.841], [3.188, 0.002, 3.682], [3.188, 8.433, 3.682], [3.188, 5.196, 3.682], [3.188, 3.239, 3.682], [6.377, 0.002, 3.682], [6.377, 8.433, 3.682], [6.377, 5.196, 3.682], [6.377, 3.239, 3.682], [1.595, 7.788, 4.578], [1.594, 5.833, 4.617], [1.595, 2.602, 4.588], [1.594, 0.648, 4.601], [4.783, 7.786, 4.576], [4.782, 5.832, 4.621], [4.783, 2.603, 4.59], [4.782, 0.649, 4.598], [4.784, 10.386, 6.405], [1.595, 10.386, 6.409], [1.594, 5.196, 6.442], [4.783, 5.198, 6.45], [4.784, 8.427, 6.428], [1.597, 8.429, 6.43], [1.595, 3.241, 6.46], [4.782, 3.244, 6.466], [6.373, 0.661, 7.325], [3.193, 0.661, 7.325], [3.196, 7.786, 7.322], [6.375, 7.783, 7.316], [3.186, 2.61, 7.355], [0.002, 2.609, 7.353], [3.182, 5.821, 7.399], [0.005, 5.82, 7.4], [3.191, 0.066, 9.131], [0.002, 0.066, 9.131], [3.197, 8.5, 9.153], [0.007, 8.499, 9.138], [3.181, 5.22, 9.24], [0.004, 5.218, 9.246], [3.171, 3.222, 9.28], [0.015, 3.218, 9.273], [4.778, 5.922, 10.059], [1.595, 0.694, 10.052], [1.594, 5.996, 10.112], [4.783, 0.702, 10.091], [1.596, 7.946, 10.139], [4.796, 7.906, 10.223], [4.787, 2.687, 10.358], [1.595, 2.612, 10.387], [4.766, 10.216, 11.884], [1.598, 10.125, 11.936], [4.768, 5.796, 11.995], [1.586, 5.67, 12.095], [3.229, 3.873, 12.412], [6.314, 3.87, 12.355], [3.211, 8.098, 12.524], [6.333, 8.134, 12.459], [6.323, 1.312, 13.005], [3.209, 1.316, 13.039], [1.51, 6.825, 14.474], [4.845, 6.823, 14.492], [4.82, 9.836, 14.538], [1.517, 9.87, 14.532], [1.522, 3.182, 14.496], [4.833, 3.154, 14.534], [3.176, 4.926, 15.462], [3.176, 1.421, 15.666], [3.174, 8.318, 15.805], [6.37, 4.946, 15.608], [6.361, 1.358, 15.722], [6.361, 8.325, 16.013], [1.535, 3.194, 17.231], [1.696, 10.255, 17.276], [1.697, 6.348, 17.234], [4.81, 3.23, 17.25], [4.655, 10.254, 17.286], [4.651, 6.35, 17.235], [3.174, 4.811, 18.839], [3.176, 1.465, 18.863], [3.176, 8.351, 18.762], [6.364, 4.918, 18.819], [6.362, 1.372, 18.809], [6.36, 8.332, 18.842], [1.503, 3.11, 20.031], [1.602, 10.052, 20.053], [1.638, 6.66, 20.017], [4.848, 3.109, 20.038], [4.742, 10.055, 20.057], [4.713, 6.653, 20.017], [3.178, 4.818, 21.467], [3.167, 1.443, 21.587], [3.173, 8.354, 21.652], [6.373, 4.957, 21.468], [6.363, 1.36, 21.622], [6.359, 8.326, 21.617], [1.552, 3.081, 22.891], [1.6, 10.062, 22.939], [1.572, 6.659, 22.901], [4.77, 3.078, 22.888], [4.784, 10.061, 22.94], [4.743, 6.656, 22.899]]}, "structure_relaxed_in_r2scan": {"lattice_angstrom": [[6.377, 0.0, 0.0], [0.0, 10.388, 0.0], [0.01, 1.741, 40.924]], "species": ["Pd", "Pd", "Pd", "Pd", "Pd", "Pd", "Pd", "Pd", "Pd", "Pd", "Pd", "Pd", "Ti", "Ti", "Ti", "Ti", "Ti", "Ti", "N", "N", "Ga", "Ga", "N", "N", "N", "N", "Ga", "Ga", "N", "N", "Ga", "Ga", "Ga", "Ga", "N", "N", "Ga", "N", "N", "Ga", "N", "N", "Ga", "Ga", "N", "N", "Ga", "Ga", "Ga", "Ga", "N", "N", "N", "N", "N", "N", "Ga", "Ga", "Ga", "Ga", "Ga", "N", "Ga", "N", "Ga", "N", "Ga", "N", "Ga", "N", "Ga", "N", "Ga", "N", "Ga", "N", "Ga", "N", "Ga", "N", "Ga", "N", "Ga", "N", "Ga", "N", "Ga", "N", "Ga", "N", "Ga", "N", "Ga", "N", "Ga", "N", "Ga", "N", "Ga", "N", "Ga", "N", "Ga", "N", "Ga", "N", "Ga", "N", "Ga", "N", "Ga", "N", "Ga", "N", "Ga", "N", "Ga", "N", "Ga", "N", "Ga", "N", "Ga", "N", "Ga", "Ga", "Ga", "Ga", "N", "N", "N", "N", "N", "N", "Ga", "Ga", "Ga", "Ga", "N", "N", "Ga", "Ga", "N", "N", "Ga", "Ga", "N", "N", "N", "N", "N", "N", "Ti", "Ga", "Ti", "Ti", "Ti", "Ga", "Ti", "Ti", "Pd", "Pd", "Pd", "Pd", "Pd", "Pd", "Pd", "Pd", "Pd", "Pd", "Pd", "Pd", "Ti", "Ti", "Ti", "Ti", "Ti", "Ti", "Pd", "Pd", "Pd", "Pd", "Pd", "Pd", "Ti", "Ti", "Ti", "Ti", "Ti", "Ti", "Pd", "Pd", "Pd", "Pd", "Pd", "Pd", "Pd", "Pd", "Pd", "Pd", "Pd", "Pd", "Ti", "Ti", "Ti", "Ti", "Ti", "Ti"], "cartesian_positions_angstrom": [[3.151, 3.024, -16.814], [6.333, 3.026, -16.812], [3.174, 9.886, -16.618], [6.361, 9.852, -16.574], [6.364, 6.822, -16.459], [3.172, 6.81, -16.475], [1.583, 4.897, -15.17], [4.782, 4.898, -15.168], [4.772, 1.123, -15.01], [1.599, 1.124, -15.011], [4.686, 8.532, -14.512], [1.65, 8.534, -14.512], [0.005, 3.004, -14.362], [3.194, 3.037, -14.353], [3.188, 10.338, -13.099], [6.376, 10.294, -13.117], [3.191, 5.598, -12.993], [6.378, 5.53, -12.97], [0.001, 3.52, -12.548], [3.188, 3.539, -12.547], [4.883, 7.98, -12.09], [1.497, 7.979, -12.089], [1.591, 0.638, -11.979], [4.78, 0.637, -11.978], [1.597, 5.938, -11.924], [4.782, 5.94, -11.923], [4.779, 2.618, -11.857], [1.599, 2.618, -11.856], [4.785, 8.444, -10.148], [1.592, 8.444, -10.148], [1.594, 10.389, -10.123], [4.781, 10.389, -10.122], [1.595, 5.204, -10.102], [4.782, 5.204, -10.101], [4.782, 3.248, -10.031], [1.595, 3.248, -10.031], [3.188, 7.797, -9.249], [3.188, 0.648, -9.192], [-0.001, 0.65, -9.195], [6.377, 7.8, -9.231], [3.189, 5.842, -9.191], [6.377, 5.844, -9.19], [0.0, 2.6, -9.145], [3.189, 2.6, -9.144], [3.188, 8.428, -7.381], [6.377, 8.431, -7.371], [3.188, 10.381, -7.361], [-0.0, 10.384, -7.362], [3.189, 5.199, -7.352], [6.377, 5.199, -7.352], [3.189, 3.242, -7.315], [0.0, 3.242, -7.316], [4.783, 0.638, -6.438], [1.594, 0.638, -6.438], [1.595, 5.837, -6.436], [4.783, 5.837, -6.436], [4.781, 7.793, -6.453], [1.596, 7.793, -6.453], [1.594, 2.595, -6.417], [4.783, 2.595, -6.417], [4.782, -0.002, -4.6], [4.783, 8.432, -4.605], [4.783, 5.198, -4.599], [4.783, 3.242, -4.585], [1.594, -0.002, -4.6], [1.594, 8.432, -4.604], [1.594, 5.198, -4.599], [1.594, 3.242, -4.585], [3.188, 7.792, -3.682], [3.188, 5.836, -3.682], [3.188, 2.599, -3.682], [3.188, 0.642, -3.682], [6.377, 7.792, -3.682], [6.377, 5.836, -3.682], [6.377, 2.599, -3.682], [6.377, 0.642, -3.682], [6.377, 0.002, -1.841], [6.377, 8.433, -1.841], [6.377, 5.196, -1.841], [6.377, 3.239, -1.841], [3.188, 0.002, -1.841], [3.188, 8.433, -1.841], [3.188, 5.196, -1.841], [3.188, 3.239, -1.841], [4.783, 7.792, -0.92], [4.783, 5.836, -0.92], [4.783, 2.599, -0.92], [4.783, 0.642, -0.92], [1.594, 7.792, -0.92], [1.594, 5.836, -0.92], [1.594, 2.599, -0.92], [1.594, 0.642, -0.92], [1.594, 0.002, 0.92], [1.594, 8.433, 0.92], [1.594, 5.196, 0.92], [1.594, 3.239, 0.92], [4.783, 0.002, 0.92], [4.783, 8.433, 0.92], [4.783, 5.196, 0.92], [4.783, 3.239, 0.92], [6.377, 7.792, 1.841], [6.377, 5.836, 1.841], [6.377, 2.599, 1.841], [6.377, 0.642, 1.841], [3.188, 7.792, 1.841], [3.188, 5.836, 1.841], [3.188, 2.599, 1.841], [3.188, 0.642, 1.841], [3.188, 0.002, 3.682], [3.188, 8.433, 3.682], [3.188, 5.196, 3.682], [3.188, 3.239, 3.682], [6.377, 0.002, 3.682], [6.377, 8.433, 3.682], [6.377, 5.196, 3.682], [6.377, 3.239, 3.682], [1.595, 7.79, 4.588], [1.594, 5.835, 4.603], [1.594, 2.602, 4.602], [1.594, 0.647, 4.594], [4.782, 7.788, 4.589], [4.782, 5.833, 4.607], [4.782, 2.602, 4.603], [4.782, 0.646, 4.593], [4.782, 10.388, 6.421], [1.594, 10.388, 6.423], [1.594, 5.198, 6.442], [4.783, 5.197, 6.449], [4.782, 8.43, 6.425], [1.595, 8.433, 6.42], [1.594, 3.244, 6.451], [4.782, 3.243, 6.454], [6.374, 0.66, 7.325], [3.19, 0.659, 7.325], [3.19, 7.787, 7.341], [6.376, 7.788, 7.337], [3.186, 2.607, 7.371], [0.002, 2.608, 7.37], [3.186, 5.829, 7.364], [0.002, 5.83, 7.364], [3.193, 0.061, 9.157], [-0.009, 0.061, 9.158], [3.196, 8.492, 9.149], [-0.004, 8.492, 9.142], [3.182, 5.231, 9.232], [0.007, 5.231, 9.232], [3.174, 3.242, 9.245], [0.012, 3.242, 9.245], [4.783, 5.923, 10.041], [1.592, 0.72, 10.047], [1.594, 6.025, 10.054], [4.78, 0.74, 10.083], [1.591, 7.97, 10.156], [4.786, 7.915, 10.28], [4.783, 2.726, 10.358], [1.593, 2.647, 10.358], [4.771, 10.25, 11.877], [1.597, 10.201, 11.957], [4.779, 5.766, 11.981], [1.598, 5.709, 12.044], [3.198, 3.875, 12.378], [6.363, 3.885, 12.378], [3.222, 8.119, 12.514], [6.333, 8.136, 12.49], [6.325, 1.357, 13.078], [3.227, 1.358, 13.105], [1.558, 6.649, 14.467], [4.795, 6.618, 14.486], [4.783, 9.847, 14.519], [1.571, 9.868, 14.496], [1.577, 3.219, 14.561], [4.786, 3.222, 14.571], [3.166, 4.902, 15.702], [3.182, 1.351, 15.745], [3.187, 8.251, 15.742], [6.379, 4.884, 15.771], [6.366, 1.359, 15.738], [6.352, 8.261, 15.776], [1.622, 3.117, 17.266], [1.607, 9.926, 17.247], [1.603, 6.682, 17.29], [4.72, 3.149, 17.273], [4.756, 10.002, 17.274], [4.743, 6.523, 17.282], [3.16, 4.855, 18.842], [3.173, 1.346, 18.785], [3.189, 8.288, 18.877], [6.368, 4.831, 18.838], [6.361, 1.364, 18.793], [6.357, 8.306, 18.851], [1.585, 3.058, 20.015], [1.57, 10.022, 20.029], [1.562, 6.617, 20.052], [4.762, 3.06, 20.018], [4.779, 10.028, 20.042], [4.787, 6.602, 20.05], [3.172, 4.854, 21.48], [3.17, 1.34, 21.574], [3.174, 8.313, 21.648], [6.372, 4.824, 21.481], [6.365, 1.352, 21.598], [6.36, 8.315, 21.661], [1.577, 3.021, 22.882], [1.586, 10.032, 22.99], [1.575, 6.646, 22.981], [4.762, 3.022, 22.874], [4.773, 10.034, 22.994], [4.764, 6.648, 22.982]]}}], "notes_on_the_results": {"notes": ["in its cell the two crystals have mixed, so the interface isn't abrupt: the barrier there is that of the mixed layer found, and not of the contact's own crystal and face, and the interface energy includes the heat of that reaction, as far as this thin cell and short search let it go", "the search could add or remove atoms at the chemical potentials given, as if from a reservoir, and the interface energy includes what that gained; had the two crystals been their only source, with pure elements left over, the same cells would give 1.40 J/m², or less if those elements reacted in turn"]}, "run_times": ["structure search with the learned potential PET-MAD (208 atoms): 1,136 s on 16 vCPUs (AMD EPYC).", "r²SCAN relaxation in our DFT code (208 atoms): 1,006 s on 16 vCPUs (AMD EPYC).", "r²SCAN single point in our DFT code (208 atoms): 1,402 s on 60 vCPUs (Intel Xeon)."]}